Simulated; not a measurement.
{"reaction": "Cu(nacnac)(PEt3) → Cu(nacnac) + PEt3", "what": "Loss of PEt3 from (N,N'-dimethyl-2,4-pentanediiminato)(triethylphosphine)copper as a neutral molecule, in the gas", "ligands": {"nacnac": "N,N'-dimethyl-2,4-pentanediiminato", "PEt3": "triethylphosphine"}, "about": "Each species is calculated as one uncharged molecule in vacuum, in its lowest form found, whatever its form in a real solid, liquid or vapour. Molecules are chosen to fill series, and some have never been made.", "series": ["Loss of L from Cu(nacnac)L as a neutral molecule, in the gas", "Loss of PEt3 from Cu(PEt3)Z as a neutral molecule, in the gas"], "method": {"program": "The DFT code, in Gaussian basis sets, with all electrons and scalar relativity (X2C).", "structures": "Shapes, conformers and spins were searched with the learned potential OrbMol-v2. The lowest few of each spin were then relaxed in PBE0-D3(BJ), which also gave the harmonic vibrations. That used x2c-TZVPPall on C and H, and the energies' basis on other atoms.", "energies": "Single points on those structures, each with a search for lower electronic states, in x2c-TZVPPall (quadruple zeta from K on) with added diffuse functions, and with no counterpoise correction. Open shells are unrestricted, and so is a singlet where that lowers it. Each species has the spin that is lowest in ωB97M-V, which is the main method. ωB97M(2) is a double hybrid. Its second-order term can fail badly for a partly filled d shell, above all in the first row.", "thermal_terms": "An ideal gas at 1 bar, of rigid rotors with PBE0-D3(BJ)'s unscaled harmonic vibrations. The entropy of modes under about 100 cm⁻¹ is damped by Grimme's formula. Only one conformer counts, so entropies and free energies of floppy molecules are rough. All the methods share these terms, and the spin–orbit shift.", "charges_and_bond_orders": "Intrinsic charges and spin populations come from the DFT code's own form of intrinsic atomic orbitals, and bond orders are Wiberg–Mayer indices in similar orbitals.", "spin_orbit_coupling": "Only degenerate radicals' first-order lowering is counted, from their PBE0 orbitals, or for a free atom from the DFT code's built-in PBE atom."}, "check_against_measurements": "On 25 measured binding enthalpies of neutral ligands (mostly CO on transition metals, and amines and ethers on group 13), ωB97M-V is off by a mean of 13 kJ/mol (12%), and misses the marks that were set beforehand. Its changes between like molecules are 52% off, and 23 of the 27 clear ones have the right sign. The other methods' mean errors are PBE0-D3(BJ) 14% (a miss), r²SCAN-D4 17% (a miss), ωB97M(2) 27% (a miss), CCSD(T) 9.9% on 18. CCSD(T)'s leaves out 2 cases with a free Cu atom or opposed spins, withheld by a rule made after this check showed that such values can be far off.", "check_of_the_search": "Of 139 random reactions that were searched again, with 2.5 times the effort and other random starts, 0 of 263 species and 2 of 32 saddles came out over 4 kJ/mol lower. The largest fall in a barrier was 41 kJ/mol (13%). The reaction enthalpies moved by a mean of 0.1 kJ/mol (0.04%). That leaves out 1 whose repeat hadn't ended.", "products_less_reactants": {"enthalpy_at_298_K_kJ_per_mol": {"ωB97M-V": 144.6, "PBE0-D3(BJ)": 154.0, "r²SCAN-D4": 169.1, "ωB97M(2)": 162.3}, "agreement": "The 4 values agree on its sign. They span 25 kJ/mol, or 17% of ωB97M-V's.", "its_parts_kJ_per_mol": {"ωB97M-V electronic energy": 150.5, "spin–orbit shift": 0.0, "PBE0-D3(BJ) zero-point energy": -4.5, "heating to 298 K": -1.4}, "PBE0-D3(BJ)_entropy_at_298_K_J_per_mol_K": 175, "ωB97M-V_Gibbs_energy_at_1_bar_kJ_per_mol": {"298 K": 92, "500 K": 54, "700 K": 16}, "D3(BJ)_dispersion's_part_of_PBE0's_value_kJ_per_mol": 31.7}, "the_broken_bond_in_PBE0-D3(BJ)": {"ligand": "PEt3", "distances_Å": {"Cu–P": 2.14}, "bond_order": 0.5, "relaxed_force_constant_N_per_m": 160, "ligand's_intrinsic_charge_e": 0.11, "ligand's_Bader_charge_e": 0.16, "electronic_energy_to_part_the_unrelaxed_fragments_kJ_per_mol": 196, "their_relaxation_afterwards_kJ_per_mol": {"the rest": -32, "the ligand": -5}}, "ceilings_on_the_rate": {"method": "A rough ceiling, as no path was searched: the equilibrium constant, times the rate at which the two products would rejoin if every collision of hard spheres 5 Å across did so, and at most kT/h. A barrier to rejoining, a change of spin or the need to line up makes the real rate lower, perhaps by powers of ten. It's the forward rate alone, in the high-pressure limit, so a small molecule at a reactor's pressure can be far slower, and a surface far faster. The rates aren't checked against measurements, and an error of 10 kJ/mol changes one 8-fold at 300 °C. The methods share their entropies, whose error can be tenfold too, and isn't in the spread.", "200 °C": {"log10_of_the_rate_per_s": {"ωB97M-V": 3.1, "PBE0-D3(BJ)": 2.1, "r²SCAN-D4": 0.4, "ωB97M(2)": 1.2}, "spread_across_methods_in_powers_of_ten": 2.7, "in_ωB97M-V": {"set_by": "the products' parting", "ΔH_kJ_per_mol": 142, "log10_of_the_prefactor_of_exp(−ΔH/RT)_per_s": 18.8}}, "300 °C": {"log10_of_the_rate_per_s": {"ωB97M-V": 5.9, "PBE0-D3(BJ)": 5.1, "r²SCAN-D4": 3.7, "ωB97M(2)": 4.3}, "spread_across_methods_in_powers_of_ten": 2.2, "in_ωB97M-V": {"set_by": "the products' parting", "ΔH_kJ_per_mol": 140, "log10_of_the_prefactor_of_exp(−ΔH/RT)_per_s": 18.7}}, "400 °C": {"log10_of_the_rate_per_s": {"ωB97M-V": 7.9, "PBE0-D3(BJ)": 7.2, "r²SCAN-D4": 6.0, "ωB97M(2)": 6.5}, "spread_across_methods_in_powers_of_ten": 1.9, "in_ωB97M-V": {"set_by": "the products' parting", "ΔH_kJ_per_mol": 139, "log10_of_the_prefactor_of_exp(−ΔH/RT)_per_s": 18.7}}}, "species": [{"species": "Cu(nacnac)(PEt3)", "name": "(N,N'-dimethyl-2,4-pentanediiminato)(triethylphosphine)copper", "formula": "C13H28CuN2P", "spin": "singlet", "starts_relaxed": {"by the learned potential": 56, "by DFT, until clearly higher": 2}, "in_PBE0-D3(BJ)": {"bonds_to_the_centre": [{"ligand": "nacnac", "count": 1, "binds": "by 2 of its 2 possible donor atoms", "distances_Å": {"Cu–N": [1.934, 1.94]}, "sum_of_those_bonds'_orders": 0.55, "ligand's_intrinsic_charge_e": -0.73}, {"ligand": "PEt3", "count": 1, "distances_Å": {"Cu–P": 2.14}, "bond_order": 0.5, "relaxed_force_constant_N_per_m": 160, "ligand's_intrinsic_charge_e": 0.11}], "angles_degrees": {"N–Cu–N": [101], "N–Cu–P": [128, 132]}, "centre's_charge_e": {"intrinsic": 0.62, "Bader": 0.47}, "dipole_moment_D": 3.27, "highest_filled_level_eV": -4.75, "orbital_gap_eV": 4.47, "zero_point_energy_kJ_per_mol": 1035.2, "entropy_at_298_K_J_per_mol_K": 673, "strongest_harmonic_infrared_bands_[cm⁻¹,km/mol]": [[1420, 169], [1539, 344], [1581, 251], [1614, 279], [2988, 212]], "atoms_Å": "Cu 0.000 0.000 0.000; C 1.288 2.379 3.291; C 0.536 1.425 2.400; N 0.952 1.227 1.162; C 2.123 1.950 0.718; C -0.584 0.803 2.971; C -1.491 -0.111 2.413; C -2.603 -0.573 3.318; N -1.425 -0.570 1.177; C -2.442 -1.503 0.745; H 2.327 2.065 3.415; H 1.311 3.384 2.862; H 0.828 2.438 4.275; H 3.016 1.721 1.314; H 1.987 3.038 0.747; H 2.341 1.678 -0.313; H -0.784 1.076 3.998; H -3.580 -0.313 2.903; H -2.589 -1.659 3.435; H -2.519 -0.120 4.303; H -2.436 -2.435 1.325; H -2.265 -1.765 -0.297; H -3.455 -1.087 0.811; C 3.021 -1.442 -1.222; C 2.263 -0.787 -2.366; P 0.471 -0.530 -2.019; C -0.314 -2.030 -2.739; C -0.036 -3.303 -1.957; C 0.012 0.716 -3.288; C 0.463 2.123 -2.931; H 2.665 -2.453 -1.023; H 4.088 -1.501 -1.444; H 2.894 -0.869 -0.301; H 2.368 -1.355 -3.296; H 2.676 0.207 -2.557; H 0.002 -2.133 -3.782; H -1.388 -1.822 -2.750; H 1.010 -3.601 -2.038; H -0.641 -4.131 -2.331; H -0.262 -3.169 -0.897; H 0.415 0.404 -4.257; H -1.078 0.680 -3.369; H 0.133 2.842 -3.682; H 0.058 2.426 -1.964; H 1.551 2.194 -2.866"}}, {"species": "Cu(nacnac)", "name": "(N,N'-dimethyl-2,4-pentanediiminato)copper", "formula": "C7H13CuN2", "spin": "singlet", "spins_tried": ["singlet", "triplet"], "starts_relaxed": {"by the learned potential": 30, "by DFT, until clearly higher": 2}, "in_PBE0-D3(BJ)": {"bonds_to_the_centre": [{"ligand": "nacnac", "count": 1, "binds": "by 2 of its 2 possible donor atoms", "distances_Å": {"Cu–N": [1.844, 1.844]}, "sum_of_those_bonds'_orders": 0.78, "ligand's_intrinsic_charge_e": -0.63}], "angles_degrees": {"N–Cu–N": [121]}, "centre's_charge_e": {"intrinsic": 0.63, "Bader": 0.57}, "dipole_moment_D": 0.06, "highest_filled_level_eV": -5.25, "orbital_gap_eV": 4.65, "zero_point_energy_kJ_per_mol": 508.7, "entropy_at_298_K_J_per_mol_K": 439, "strongest_harmonic_infrared_bands_[cm⁻¹,km/mol]": [[1423, 343], [1466, 114], [1525, 462], [1578, 174], [3004, 186]], "atoms_Å": "Cu 0.000 0.000 0.000; C 2.322 -3.266 -0.296; C 1.649 -1.921 -0.370; N 0.532 -1.735 0.327; C 0.001 -2.812 1.128; C 2.284 -0.961 -1.193; C 2.008 0.382 -1.539; C 2.992 1.030 -2.477; N 0.975 1.101 -1.113; C 0.823 2.468 -1.553; H 3.222 -3.290 -0.906; H 2.598 -3.509 0.734; H 1.652 -4.058 -0.639; H -0.253 -3.693 0.528; H -0.909 -2.476 1.620; H 0.700 -3.136 1.908; H 3.182 -1.339 -1.662; H 3.786 0.341 -2.751; H 2.496 1.366 -3.391; H 3.444 1.914 -2.019; H 0.716 2.547 -2.641; H -0.072 2.892 -1.103; H 1.672 3.097 -1.261"}}, {"species": "PEt3", "name": "triethylphosphine", "formula": "C6H15P", "smiles": "CCP(CC)CC", "spin": "singlet"}], "run_times": ["search over shapes, conformers and spins, with the learned potential OrbMol-v2, 3 runs (22 to 45 atoms): 41 to 733 s each on 4 vCPUs (AMD EPYC, Intel Xeon).", "PBE0-D3(BJ) relaxations and vibrations, in the DFT code (45 atoms): 1,331 s on 16 vCPUs (AMD EPYC).", "single points in four functionals, with PBE0's charges and bond orders, in the DFT code (45 atoms): 449 s on 16 vCPUs (AMD EPYC).", "PBE0-D3(BJ) relaxations and vibrations, in the DFT code, 2 runs (22 to 23 atoms): 71 to 264 s each on 8 vCPUs (AMD EPYC).", "single points in four functionals, with PBE0's charges and bond orders, in the DFT code, 2 runs (22 to 23 atoms): 69 to 168 s each on 8 vCPUs (AMD EPYC).", "PBE0-D3(BJ) single points of the two unrelaxed fragments, in the DFT code (23 atoms): 28 s on 16 vCPUs (AMD EPYC)."]}